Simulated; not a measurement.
{"formula": "Ag5Zn3", "space_group": "Cmmm", "property": "optical response and colour of a metal", "method": {"name": "r²SCAN", "program": "dft", "known_error": "In our tests on 21 metals, its reflectance near 633 nm missed the measured one by 4 percentage points in the median, but by 19 to 28 in copper, TiN and AuAl₂, and in an earlier test by 38 in VN."}, "notes": ["The spectrum is that of independent particles, without local fields or spin–orbit coupling. The free electrons' damping isn't calculated, but taken as 0.1 eV. The transitions between bands are smeared by 0.1 eV, and their lifetimes, which would smooth peaks and dips, are left out.", "A reflectance is a flat surface's at normal incidence, and the colour is that of its mirror reflection in daylight. They and ε are means over polarisations. The film is free-standing and has that mean ε, and the sunlight is AM1.5G. The sphere is far smaller than the wavelength, and a value for a range is a mean over photon energy.", "r²SCAN puts the filled d bands of Ag too high, so any transitions from them begin too low, in a true metal by some tenths of an eV.", "The lowest plasmon is taken as the first energy at which ε₁ rises through zero with an ε₂ under 2, or under 5 if that zero is sharp."], "values": {"unscreened_plasma_energy_of_free_electrons_eV": 8.55, "least_unscreened_plasma_energy_over_polarisations_eV": 7.78, "polarisation_of_plasmon_and_onset": "along c", "lowest_plasmon_eV": null, "interband_onset_eV": null, "reflectance_percent": {"450 nm": 70, "550 nm": 72, "633 nm": 85, "650 nm": 87}, "permittivity_at_633_nm": {"ε1": -15, "ε2": 5.5}, "interband_ε2": {"0.5 eV": 67, "0.75 eV": 34, "1 eV": 13, "1.25 eV": 5.4, "1.5 eV": 3.3, "2 eV": 5.0, "3 eV": 5.4, "5 eV": 3.6}, "plasmonic_quality_−ε1/ε2_at_633_nm": 2.8, "colour_CIELAB": {"L*": 89, "a*": 5, "b*": 4, "C*": 7}, "sunlight_absorbed_by_an_opaque_piece_percent": 15, "daylight_through_a_10_nm_film_percent": 39, "width_of_hyperbolic_range_eV": 0.0, "absorption_of_a_small_sphere_in_water_um2_per_um3": {"400 to 700 nm": 21, "700 to 1350 nm": 0.79}, "mean_interband_ε2_from_800_to_2500_nm": 20}, "structure": {"cell": {"a": 7.479, "b": 8.317, "c": 4.119}, "sites": [["Ag", "2a", 0, 0, 0], ["Ag", "4e", 0.25, 0.25, 0], ["Ag", "4h", 0.2713, 0, 0.5], ["Zn", "2b", 0.5, 0, 0], ["Zn", "4j", 0, 0.2369, 0.5]], "relaxed_in": "r²SCAN", "starting_structure": "a calculated one from the Alexandria database"}, "ground_state": {"method": "r²SCAN", "program": "dft", "energy_above_hull_meV_per_atom": 21, "magnetic_order": "none"}, "notes_on_the_results": {"notes": ["The free electrons' plasma energy is 8.55 eV (7.8 along a, 8.6 along b and 9.2 along c). The plasmon is given for light polarised along c, where the crystal conducts best. That polarisation's ε₁ first rises through zero at 7.28 eV, but with an ε₂ of 2.4 that is too damped to count as a plasmon. With such a loss a zero counts only if its width is under a fifth of its energy, and this one's width is more than that energy. That polarisation has no plasmon up to 22 eV.", "Up to 8 eV, the mean ε₂ of the transitions between bands has a local peak of 7.8 at 2.4 eV. For light polarised along c, the ε₂ of the transitions between bands is already over 1 at 0.3 eV, the lowest energy that is looked at, so no onset is given.", "At 633 nm, depending on the polarisation, it reflects 83% along a, 86% along b and 87% along c, a contrast of 4 points.", "The absorption of a small sphere of it in water has no strong, clear peak between 0.5 and 5 eV, but rises to 114 μm² per μm³ by 5 eV. The sphere's plasmon needs ε₁ near −3.5 and a small ε₂.", "From 7.28 eV to 7.72 eV, ε₁ is negative for one polarisation and positive for another. But to count as hyperbolic it has to be larger in size than ε₂ in both, and no such range is 0.05 eV wide. Within that stretch it comes nearest at 7.50 eV, where ε is −0.08 + 2.2i along a, 0.03 + 2.4i along b and 0.09 + 2.4i along c."]}, "run_times": {"this_property": ["r²SCAN single point with independent-particle optics (8 atoms, 512 k-points, 107 bands, k·p interpolation between the k-points): 94 s on 4 vCPUs (AMD EPYC)."]}}